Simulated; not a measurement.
{"formula": "CaPdTeO6", "space_group": "P-31c", "property": "Seebeck coefficient against doping and temperature", "of": {"carriers": "holes"}, "method": {"name": "Boltzmann equation at a constant relaxation time, on HSE06's bands with spin–orbit coupling, as our own script fitted them to its levels and r²SCAN's", "program": "The DFT code and BoltzTraP2 26.3.1", "known_error": "In our only tests with gaps over 1 eV in r²SCAN, on three oxides and TiCoSb, whose gaps reach 2.2 eV, it fell short of all 14 measured coefficients, typically by a third. Our checks add no k-points between the lines that a note describes, so a value can occasionally be off by several times what they show, above all where many bands cross near an edge, as in a supercell."}, "notes": ["Each mass is that of one parabolic band with as many holes and the same conductivity or Seebeck coefficient.", "The values without an axis are for grains of all orientations side by side.", "While one sign of carrier conducts, the coefficient depends on how the relaxation time changes with energy, and not on its length. The second set of values has scattering in proportion to the density of states, which in doped crystals missed measurements by more, nearly always falling short, and sometimes had the wrong sign.", "Doping only moves the Fermi level in the static crystal's bands, which is crude at 10²¹ per cm³. Phonon drag and polarons are left out, and whether the crystal can be so doped or so heated isn't calculated.", "The remaining notes are on the crystal's structure and ground state.", "In our tests on compounds of Rh, Ir, Pd, Pt or Au with oxygen or a halogen, the gap in r²SCAN was typically 30 to 50% narrower than HSE06's, which may itself be too wide."], "caution": "Some of these results are doubtful; see the notes after them.", "values": {"net_doping_per_cm3": [1e+18, 1e+19, 1e+20, 1e+21], "seebeck_coefficient_microvolt_per_K": {"300 K": [762, 564, 366, 175], "600 K": [829, 631, 432, 235], "900 K": [860, 661, 463, 264]}, "seebeck_coefficient_with_scattering_by_density_of_states_microvolt_per_K": {"300 K": [720, 522, 324, 135], "600 K": [802, 604, 406, 213], "900 K": [844, 645, 447, 250]}, "seebeck_coefficient_by_axis_microvolt_per_K": {"a": {"300 K": [777, 578, 381, 188], "600 K": [838, 640, 442, 244], "900 K": [865, 667, 468, 269]}, "c": {"300 K": [740, 542, 344, 153], "600 K": [810, 612, 414, 218], "900 K": [847, 648, 450, 252]}}, "conductivity_over_relaxation_time_1e18_per_ohm_m_s": {"300 K": [0.0049, 0.049, 0.49, 4.6], "600 K": [0.0038, 0.038, 0.38, 3.6], "900 K": [0.0031, 0.031, 0.31, 3.0]}, "conductivity_over_relaxation_time_by_axis_1e18_per_ohm_m_s": {"a": {"300 K": [0.0045, 0.045, 0.45, 4.4], "600 K": [0.0038, 0.038, 0.38, 3.7], "900 K": [0.0032, 0.032, 0.32, 3.1]}, "c": {"300 K": [0.0059, 0.059, 0.58, 5.1], "600 K": [0.0038, 0.038, 0.38, 3.5], "900 K": [0.0029, 0.029, 0.29, 2.7]}}, "fermi_level_below_the_valence_band_top_eV": {"300 K": [-0.17, -0.11, -0.05, 0.02], "600 K": [-0.4, -0.28, -0.16, -0.03], "900 K": [-0.64, -0.46, -0.28, -0.09]}, "conductivity_mass_in_electron_masses": {"300 K": [5.7, 5.7, 5.7, 6.1], "600 K": [7.4, 7.4, 7.5, 7.8], "900 K": [9.1, 9.2, 9.2, 9.5]}, "seebeck_mass_in_electron_masses": {"300 K": [8.0, 8.0, 8.0, 7.7], "600 K": [6.7, 6.7, 6.7, 6.5], "900 K": [5.7, 5.7, 5.7, 5.5]}, "highest_power_factor_over_relaxation_time_1e10_W_per_m_K2_s": {"300 K": 14, "600 K": 20, "900 K": 21}, "doping_at_that_power_factor_per_cm3": {"300 K": 1e+21, "600 K": 1e+21, "900 K": 1e+21}, "seebeck_coefficient_at_that_power_factor_microvolt_per_K": {"300 K": 175, "600 K": 235, "900 K": 264}, "gap_of_these_bands_eV": 3.59}, "structure": {"cell": {"a": 5.162, "c": 10.092}, "sites": [["Ca", "2b", 0, 0, 0], ["Pd", "2c", "1/3", "2/3", 0.25], ["Te", "2d", "2/3", "1/3", 0.25], ["O", "12i", 0.0092, 0.3695, 0.6432]], "relaxed_in": "r²SCAN", "starting_structure": "a calculated one from the Alexandria database"}, "ground_state": {"method": "r²SCAN", "program": "dft", "energy_above_hull_meV_per_atom": 0, "magnetic_order": "none"}, "notes_on_the_results": {"notes": ["The holes are so heavy that they may hop rather than move in bands, which the calculation assumes.", "The bands are r²SCAN's, corrected by a fit to HSE06's own levels at 38 k-points. Near the edges the fit misses a point that is left out of it by about 5 meV, on average.", "The bands have a gap of 3.59 eV.", "Within 0.3 eV of their top, the valence bands have maxima at a point near k = (0.67, −0.33, 0.39) (2 valleys), at a point near k = (0.67, −0.33, 0.36) (2 valleys, 0.05 eV lower), at a point near k = (0.39, 0.21, 0.14) (2 valleys, 0.22 eV lower) and at a point near k = (0.33, 0.33, 0.19) (2 valleys, 0.26 eV lower). Here k is in the reciprocal axes of the conventional cell. Valleys with a barrier of under 15 meV between them count as one. Where two bands cross, the interpolation can make the crossing look like a valley.", "The sums count the calculated bands' states within 1.2 eV of the band edges, with BoltzTraP2's limit on the Fermi function's argument (fd._FD_XMAX) set to 60. For the second set, our script finds the mean squared velocity at each energy in bins of 0.005 meV, on up to eight randomly shifted k-meshes.", "BoltzTraP2 interpolated the bands from 100 k-points that symmetry leaves distinct, and misses further points near the edges by about 2 meV. The crystal's lattice planes lie up to 10.1 Å apart, so each k-point near a band edge was put on a line of 16 across the zone, at right angles to those planes. As a check, the sums were repeated with lines of half as many, and with a Fourier series that is smoother from one line to the next, each time with other random shifts. That changes the given tables of Seebeck coefficients and conductivities by 5% or less, with a coefficient's size taken as at least 86 μV/K and at most 500.", "The highest power factor is sought among the dopings of 10¹⁷ to 10²¹ per cm³ that give the coefficient the carriers' own sign, and leave the Fermi level within 0.5 eV of the gap. At 300, 600 and 900 K it is still rising at one of those limits."]}, "run_times": {"this_property": ["r²SCAN+SOC single point with band energies, 3 runs (18 atoms, 48 k-points): from 12 s (bands at 8 k-points) to 23 s (bands at 39 k-points) on 16 vCPUs (AMD EPYC), summing to 56 s.", "Gaussian-process model of a hybrid's correction to the bands, 3 runs: 1 s each on 4 vCPUs (Intel Xeon), summing to 3 s.", "HSE06+SOC single point with band energies, 4 runs (18 atoms, 32 k-points, light settings): from 1.7 min to 2.4 min (both of those: bands at 6 k-points) on 32 vCPUs (AMD EPYC), summing to 7.9 min.", "r²SCAN+SOC single point with band energies (18 atoms, 48 k-points, bands at 78 k-points): 87 s on 16 vCPUs (Intel Xeon).", "BoltzTraP2, band interpolation and Boltzmann transport, 3 runs (18 atoms, 14 bands): from 28 s (52 irreducible k-points) to 32 s (100 irreducible k-points) on 4 vCPUs (AMD EPYC), summing to 90 s.", "BoltzTraP2, band interpolation and search for valleys (18 atoms, 14 bands, 28 irreducible k-points): 3 s on 4 vCPUs (AMD EPYC).", "Together these used 4.9 vCPU-hours."]}}